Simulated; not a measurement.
{"formula": "KNiUS4", "space_group": "P2_1/m", "property": "magnetic ground state among collinear orders", "method": {"name": "r²SCAN", "program": "dft", "known_error": "On compounds of Ce, Yb and the actinides in our tests, it told rightly whether a magnet has a net moment or is an antiferromagnet in 29 of 41, and gave moments to 30 of 43 that have no magnetic order. Its competing phases and elements may have used any of our builds. Put on one zero, their energies agreed within 0.13 meV per atom in nine of ten, but about one magnetic run in fifty ended in another state."}, "notes": ["The moments are spins alone, and a site's is that within a sphere whose radius is about 0.4 of its atom's shortest bond.", "A label such as S1 counts that element's sites, in the structure's order.", "The values with spin–orbit coupling rest on a further run, with no atom moved and the spins started along c. All the others leave it out. A small change in an actinide's spin doesn't show that the coupling matters little.", "A partly filled 5f shell has several states in r²SCAN, and a calculation can end in one that is up to 0.1 eV per atom above the lowest, with another gap and another ranking of the magnetic orders.", "The moments on uranium are the spins alone, without the orbital moment, which opposes the spin and is usually as large or larger. The real moments on uranium, and their order, may be quite different, or they may vanish.", "Plain r²SCAN's moments in the antiferromagnetic metals that we tested were about right where the measured ones are large, but 1 to 2 μB too high where those are about 2 μB or less. Plain r²SCAN also gives moments, small or large, to many metals that have no magnetic order.", "r²SCAN puts the filled 5f levels of uranium too high and the empty ones too low, which can close a gap."], "caution": "Some of these results are doubtful; see the notes after them.", "values": {"magnetic_order": "antiferromagnetic", "kind_of_order_is_decided_in_this_method": true, "net_moment_μB_per_formula_unit": 0.0, "site_moments_μB": {"Ni": [0.93, -0.93], "U": [1.61, -1.61], "S1": [0.07, -0.07], "S2": [0.12, -0.12]}, "with_spin_orbit": {"sizes_of_spin_moments_μB": {"Ni": 0.92, "U": 1.43}}, "without_it_on_the_same_k_points": {"sizes_of_spin_moments_μB": {"Ni": 0.92, "U": 1.61}}, "list_of_orders": [{"order": "spins opposed in all of the Ni–U pairs at 3.23 Å, none at 3.52 Å, none of the U–U pairs at 5.79 Å, none of the Ni–Ni pairs at 6.25 Å, all of the Ni–U pairs at 7.36 Å and none at 7.40 Å", "energy_meV_per_magnetic_atom": -1.1}, {"order": "spins opposed in all of the Ni–U pairs at 3.23 Å, all at 3.52 Å, none of the U–U pairs at 5.79 Å, all of the Ni–Ni pairs at 6.25 Å, none of the Ni–U pairs at 7.36 Å and none at 7.40 Å", "energy_meV_per_magnetic_atom": -0.8}, {"order": "Ni opposed to U (spins opposed in all of the Ni–U pairs at 3.23 Å, all at 3.52 Å, none of the U–U pairs at 5.79 Å, none of the Ni–Ni pairs at 6.25 Å, all of the Ni–U pairs at 7.36 Å and all at 7.40 Å)", "energy_meV_per_magnetic_atom": 0}, {"order": "the ground state's order (spins opposed in all of the Ni–U pairs at 3.23 Å, none at 3.52 Å, none of the U–U pairs at 5.79 Å, all of the Ni–Ni pairs at 6.25 Å, none of the Ni–U pairs at 7.36 Å and all at 7.40 Å)", "energy_meV_per_magnetic_atom": 0.5}, {"order": "spins opposed in all of the Ni–U pairs at 3.23 Å, half at 3.52 Å, all of the U–U pairs at 5.79 Å, half of the Ni–Ni pairs at 6.25 Å, half of the Ni–U pairs at 7.36 Å and none at 7.40 Å", "energy_meV_per_magnetic_atom": 5.2}]}, "structure": {"cell": {"a": 6.579, "b": 5.832, "c": 8.732, "beta": 107.47}, "sites": [["K", "2e", 0.2389, 0.25, 0.4419], ["Ni", "2e", 0.7263, 0.25, 0.821], ["U", "2e", 0.2408, 0.25, 0.9433], ["S", "2e", 0.9195, 0.25, 0.0753], ["S", "2e", 0.9423, 0.25, 0.6713], ["S", "4f", 0.482, 0.5084, 0.7926]], "relaxed_in": "r²SCAN", "starting_structure": "a calculated one from the Alexandria database"}, "ground_state": {"method": "r²SCAN", "program": "dft", "energy_above_hull_meV_per_atom": 82}, "notes_on_the_results": {"notes": ["By their coarse meshes of k-points, the list's energies can be several meV off.", "Spins are opposed in all of the Ni–U pairs at 3.23 Å and in none at 3.54 Å. The spins form alternating (100) layers, 3.0 to 3.2 Å apart. The pairs that S bridges at over 140° are U–S–U at 5.83 Å (142°), all parallel.", "This is the lowest state found from 27 collinear starts. The list's distances and energies, per Ni or U atom, are from rougher runs with fewer k-points, on the structure relaxed from parallel spins. With the two compared states relaxed and with the full k-points, this state lies 2.7 meV per Ni or U atom below the state that parallel spins led to. The order that is lowest in the list ends 0.8 meV per Ni or U atom above this one. Some spins of a parallel start turned over by themselves, so there is no relaxed parallel state to compare with. The list leaves out further states, from +6.4 up.", "The ground state's bands, in r²SCAN, touch or overlap only slightly, and that functional can close a real gap."]}}